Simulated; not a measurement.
{"formula": "Ga3AlAs4", "space_group": "P-43m", "property": "a dopant's or impurity's charge states, levels and formation energy", "of": {"defect": "Ta on Al's site"}, "series": ["Guests on Al's site in Ga3AlAs4 (P-43m)", "Ta on Al's site in different crystals"], "results": {"r²SCAN": {"method": {"name": "r²SCAN supercell at one k-point, searched from several starting structures in PBEsol, corrected for its size, and set against HSE06's band edges, with the energies of the states that are stable or nearly so from a larger supercell of 96 atoms at four k-points", "program": "VASP 6.6.1 for the supercells and the alignment of the band edges, and our DFT code for the host's permittivities, gap in HSE06 and competing phases, with our own scripts for the search, the relaxations and the size correction", "known_error": "As it's run here, against 33 measured levels of 4d and 5d metals on a site (21 in Si or Ge), this method was 0.18 eV off on average, or 14% of the gap (35% at worst), and mostly too high, where guessing mid-gap is 26% off. Any that it didn't find in the gap (5) count as at its edge. That passed our mark. The tests of the method as it's run here weren't blind: the calculation, and our rules for which values count, were refined after results on those cases had been seen, though nothing was fitted to them. Formation energies were checked only for 8 interstitial 3d metals in Si, and were 0.43 eV (16%) from measured ones on average, and mostly too low.", "formation_energies": "They are VASP's, all raised by 0.01 eV, which is our DFT code's difference from it on single points at a charge of 0, each with its own elements. That is because VASP's PAW files here are lighter."}, "values": {"host_band_gap_in_HSE06_eV": 1.67, "stable_charges": [2, 1, 0], "transition_levels": [{"charges": "+2/+1", "above_valence_band_eV": 0.31, "below_conduction_band_eV": 1.36}, {"charges": "+1/0", "above_valence_band_eV": 0.67, "below_conduction_band_eV": 1.01}], "formation_energy_with_fermi_level_at_valence_band_top_eV": {"+2": 1.65, "+1": 1.95, "0": 2.62, "-1": 4.54, "-2": 6.79}, "formation_energy_with_fermi_level_in_mid_gap_eV": 2.62, "growth_for_these_energies": {"favours_the_defect": "most", "chemical_potentials_from_elements_at_0_K_eV": {"Ta": -0.51, "Al": -0.49}, "in_equilibrium_with": ["solid AlAs from the Materials Project", "solid TaAs from the Materials Project"]}, "unpaired_electrons": {"+2": 0, "+1": 1, "0": 2}, "capture_of_a_carrier": {"check_of_the_relaxation_energy": {"method": "r²SCAN in VASP, on its own structures, corrected for each cell's size", "in_the_first_supercell_at_one_k_point_eV": 0.09, "in_96_atoms_with_four_k_points_eV": 0.09}, "charge_before": 1, "captures": "electron", "zero_phonon_line_eV": 1.01, "relaxation_energy_eV": 0.09, "mean_phonon_energy_meV": null, "huang_rhys_factor": null, "classical_barrier_to_nonradiative_capture_eV": null, "emission_peak_if_radiative_eV": 0.92, "emission_width_at_300_K_eV": 0.16}}, "bader_charges": {"method": "Bader's partition of r²SCAN's density in our DFT code, on VASP's structures and spins, in units of e. They are usually much smaller than formal charges.", "by_the_cell's_charge": {"+2": {"guest": 1.59, "atom_that_it_replaces": 2.1, "nearest_neighbours": [{"element": "As", "count": 4, "mean_charge": -0.87, "in_the_perfect_crystal": -1.1}]}, "+1": {"guest": 1.46, "atom_that_it_replaces": 2.1, "nearest_neighbours": [{"element": "As", "count": 4, "mean_charge": -0.88, "in_the_perfect_crystal": -1.1}]}, "0": {"guest": 1.29, "atom_that_it_replaces": 2.1, "nearest_neighbours": [{"element": "As", "count": 4, "mean_charge": -0.89, "in_the_perfect_crystal": -1.1}]}}}, "second_code": {"method": "Our DFT code repeated the stable states in r²SCAN as single points on VASP's structures and spins, with its own PAW files and its own energies of the elements. It then searched each for a lower electronic state, with the spin free and the atoms held. The structures, the band edges, any change in a larger supercell and any hydrogen-like estimate are taken from the first calculation, so those aren't checked.", "levels_above_valence_band": {"(+2/+1)": {"VASP_eV": 0.31, "dft_eV": 0.3, "difference_as_percent_of_the_gap": -0.2}, "(+1/0)": {"VASP_eV": 0.67, "dft_eV": 0.66, "difference_as_percent_of_the_gap": -0.2}}, "formation_energy_from_the_elements_in_mid_gap": {"VASP_eV": 2.6, "dft_eV": 2.6, "difference_as_percent": 0.2}, "search_by_charge": {"+2": "It found no state more than 0.05 eV lower.", "+1": "It found no state more than 0.05 eV lower.", "0": "It found no state more than 0.05 eV lower."}}, "g0w0": {"method": "Our DFT code ran G₀W₀ from r²SCAN, without spin–orbit coupling, on the host's own cell, with a k-mesh of 3×3×3, and on the defect's closed shells, with the supercell's 48 sites and one k-point. A closed shell's quasiparticle gives the level with the atoms held, and our own code corrects that for the cell's size, taking its charge as a point. VASP's energy of the relaxation that follows is added where an electron leaves, and subtracted where one arrives. A level that takes several electrons at once is the mean of its steps. These levels weren't converged in the cell's size or checked against measurements, and a d or f level can depend strongly on the functional from which G₀W₀ starts.", "host's_gap_eV": 1.77, "levels": {"(+2/+1)": {"r²SCAN's_level_as_percent_of_HSE06's_gap": 18, "G₀W₀'s_level_above_its_valence_band_eV": 0.47, "as_percent_of_its_gap": 27, "steps": [{"from_charge": 2, "to_charge": 1, "G₀W₀'s_level_with_the_atoms_held_eV": 0.5, "r²SCAN's_relaxation_energy_eV": 0.09, "change_in_a_larger_supercell_eV": 0.06}]}}}}, "HSE06": {"method": {"name": "HSE06 supercell at one k-point, with the atoms relaxed from where r²SCAN left them after a search in PBEsol, and corrected for its size, with r²SCAN's changes of energy in a larger supercell of 96 atoms at four k-points", "program": "Our DFT code, after the semilocal runs in VASP 6.6.1, with our own scripts for the search, the relaxations and the size correction", "known_error": "As it's run here, against 33 measured levels of 4d and 5d metals on a site (21 in Si or Ge), this method was 0.12 eV off on average, or 10% of the gap (32% at worst), and mostly too high, where guessing mid-gap is 26% off. Any that it didn't find in the gap (6) count as at its edge. That passed our mark. The tests of the method as it's run here weren't blind: the calculation, and our rules for which values count, were refined after results on those cases had been seen, though nothing was fitted to them."}, "values": {"host_band_gap_eV": 1.67, "stable_charges": [2, 1, 0], "transition_levels": [{"charges": "+2/+1", "above_valence_band_eV": 0.24, "below_conduction_band_eV": 1.43}, {"charges": "+1/0", "above_valence_band_eV": 0.68, "below_conduction_band_eV": 0.99}], "capture_of_a_carrier": {"check_of_the_relaxation_energy": {"method": "r²SCAN in VASP, on its own structures, corrected for each cell's size", "in_the_first_supercell_at_one_k_point_eV": 0.09, "in_96_atoms_with_four_k_points_eV": 0.09}, "charge_before": 1, "captures": "electron", "zero_phonon_line_eV": 0.99, "relaxation_energy_eV": 0.1, "mean_phonon_energy_meV": null, "huang_rhys_factor": null, "classical_barrier_to_nonradiative_capture_eV": null, "emission_peak_if_radiative_eV": 0.89, "emission_width_at_300_K_eV": 0.17}}}, "DD-RSH-CAM": {"method": {"name": "DD-RSH-CAM supercell at one k-point, with the atoms relaxed from where r²SCAN left them after a search in PBEsol, and corrected for its size, with r²SCAN's changes of energy in a larger supercell of 96 atoms at four k-points", "program": "Our DFT code, after the semilocal runs in VASP 6.6.1, with our own scripts for the search, the relaxations and the size correction", "known_error": "As it's run here, against 31 measured levels of 4d and 5d metals on a site (21 in Si or Ge), this method was 0.17 eV off on average, or 13% of the gap (32% at worst), and mostly too high, where guessing mid-gap is 25% off. Any that it didn't find in the gap (6) count as at its edge. That passed our mark. It gave no value for 2 more. The tests of the method as it's run here weren't blind: the calculation, and our rules for which values count, were refined after results on those cases had been seen, though nothing was fitted to them."}, "values": {"host_band_gap_eV": 1.89, "stable_charges": [2, 1, 0], "transition_levels": [{"charges": "+2/+1", "above_valence_band_eV": 0.27, "below_conduction_band_eV": 1.62}, {"charges": "+1/0", "above_valence_band_eV": 0.69, "below_conduction_band_eV": 1.2}], "capture_of_a_carrier": {"check_of_the_relaxation_energy": {"method": "r²SCAN in VASP, on its own structures, corrected for each cell's size", "in_the_first_supercell_at_one_k_point_eV": 0.09, "in_96_atoms_with_four_k_points_eV": 0.09}, "charge_before": 1, "captures": "electron", "zero_phonon_line_eV": 1.2, "relaxation_energy_eV": 0.1, "mean_phonon_energy_meV": null, "huang_rhys_factor": null, "classical_barrier_to_nonradiative_capture_eV": null, "emission_peak_if_radiative_eV": 1.1, "emission_width_at_300_K_eV": 0.17}}}}, "agreement": "The functionals r²SCAN, HSE06 and DD-RSH-CAM agree that this defect can turn positive (a donor level), and that it is stable at a charge of +2, +1 and 0. A level counts here however deep it is, and needn't dope the crystal. Of the levels that can be compared, (+2/+1) differs most: r²SCAN, HSE06 and DD-RSH-CAM put it 19%, 14% and 14% of the way up their gaps, and differ by 5% of the gap. These results aren't independent: the hybrids start from r²SCAN's structures and spins, or from each other's, and try no other charge, and r²SCAN takes HSE06's band edges.", "formation_energy_from_the_elements_in_mid_gap": {"about": "The guest comes from its element at 0 K, and any atom that it replaces returns to its own, so no compound limits their chemical potentials. The Fermi level is in the middle of HSE06's gap, and each method has its own lowest charge there. The elements have r²SCAN's structures and magnetic orders in each method, but for weak moments and moves worth under 0.05 eV, and any change that r²SCAN found in a larger supercell is added in each. Unless it's noted otherwise, the r²SCAN and rev-vdW-DF2 values are VASP's, shifted by our DFT code's difference from it on single points in r²SCAN. The HSE06 value comes from the same code and supercells as its levels, with no dispersion forces. The rev-vdW-DF2 value comes from single points in VASP on r²SCAN's structures and spins, at each charge within 0.5 eV of the lowest in r²SCAN. HSE06's and rev-vdW-DF2's formation energies haven't been checked against measurements. HSE06's value rests on elemental Ta, and a hybrid is poorly suited to a metal with partly filled d bands.", "r²SCAN": {"program": "VASP, shifted towards our DFT code", "charge": 0, "energy_eV": 2.6}, "HSE06": {"program": "our DFT code", "charge": 0, "energy_eV": 2.67, "by_charge_with_fermi_level_at_valence_band_top_eV": {"+2": 1.75, "+1": 1.99, "0": 2.67}}, "rev-vdW-DF2": {"program": "VASP, shifted towards our DFT code", "charge": 0, "energy_eV": 3.0}, "agreement": {"on_the_sign": "they agree", "spread_eV": 0.4, "spread_as_percent_of_the_mean_size": 15}}, "explaining_quantities": {"about": "These are for the first supercell, and the charges that came out stable, except those whose energy is only an estimate. Each functional relaxes from the last one's structure, and stops once it's predicted to gain under 8 meV more (16 in r²SCAN, after its first step), so distances may be a few hundredths of an Å off its own minimum, or still the last one's. One k-point can split bonds that should be equal, by as much as 6% for a soft centre in a narrow gap, and so a splitting of that size doesn't show a real distortion. A guest's move off its site may be false too. Orbitals are Kohn–Sham ones at the supercell's one k-point, which misses the band edges, and count from that functional's own valence-band top with no correction for the cell's charge, so they aren't transition levels. The nearest atoms needn't all be bonded.", "host_band_edges_on_r²SCAN's_structure_with_the_mean_potentials_aligned": {"r²SCAN": {"valence_band_top_eV": 0.0, "conduction_band_bottom_eV": 1.28}, "HSE06": {"valence_band_top_eV": -0.18, "conduction_band_bottom_eV": 1.49}}, "host_static_permittivity_in_r²SCAN_principal_values": [12.6, 12.6, 12.6], "r²SCAN": {"moments_and_shares": "within VASP's atomic spheres", "nearest_atoms_of_the_replaced_atom_Å": {"As": [2.45, 2.45, 2.45, 2.45]}, "by_charge": {"+2": {"no_atom_moved_in_this_functional": true, "nearest_atoms_Å": {"As": [2.47, 2.48, 2.48, 2.48]}, "guest_off_its_site_Å": 0.03, "largest_move_of_a_host_atom_Å": 0.08, "the_cell's_moment_μB": 0, "highest_filled_orbital": {"eV": -0.77, "percent_on_the_guest": 2}, "lowest_empty_orbital": {"eV": 0.56, "percent_on_the_guest": 64}}, "+1": {"nearest_atoms_Å": {"As": [2.52, 2.52, 2.52, 2.52]}, "guest_off_its_site_Å": 0.01, "largest_move_of_a_host_atom_Å": 0.08, "the_cell's_moment_μB": 1, "moment_on_the_guest_μB": 0.64, "highest_filled_orbital": {"eV": 0.25, "percent_on_the_guest": 65}, "lowest_empty_orbital": {"eV": 0.72, "percent_on_the_guest": 67}}, "0": {"nearest_atoms_Å": {"As": [2.53, 2.53, 2.54, 2.54]}, "guest_off_its_site_Å": 0.01, "largest_move_of_a_host_atom_Å": 0.09, "the_cell's_moment_μB": 2, "moment_on_the_guest_μB": 1.17, "highest_filled_orbital": {"eV": 0.55, "percent_on_the_guest": 67}, "lowest_empty_orbital": {"eV": 1.7, "percent_on_the_guest": 34}}}}, "HSE06": {"moments_and_shares": "Hirshfeld's and Voronoi's, in our DFT code", "nearest_atoms_of_the_replaced_atom_Å": {"As": [2.45, 2.45, 2.45, 2.45]}, "by_charge": {"+2": {"nearest_atoms_Å": {"As": [2.49, 2.49, 2.5, 2.49]}, "guest_off_its_site_Å": 0.02, "largest_move_of_a_host_atom_Å": 0.09, "the_cell's_moment_μB": 0, "highest_filled_orbital": {"eV": -0.82, "percent_on_the_guest": 1}, "lowest_empty_orbital": {"eV": 0.96, "percent_on_the_guest": 50}}, "+1": {"nearest_atoms_Å": {"As": [2.5, 2.5, 2.5, 2.5]}, "guest_off_its_site_Å": 0.02, "largest_move_of_a_host_atom_Å": 0.07, "the_cell's_moment_μB": 1, "moment_on_the_guest_μB": 0.75, "highest_filled_orbital": {"eV": 0.11, "percent_on_the_guest": 48}, "lowest_empty_orbital": {"eV": 1.2, "percent_on_the_guest": 51}}, "0": {"nearest_atoms_Å": {"As": [2.52, 2.52, 2.52, 2.52]}, "guest_off_its_site_Å": 0.01, "largest_move_of_a_host_atom_Å": 0.07, "the_cell's_moment_μB": 2, "moment_on_the_guest_μB": 1.41, "highest_filled_orbital": {"eV": 0.47, "percent_on_the_guest": 52}, "lowest_empty_orbital": {"eV": 2.04, "percent_on_the_guest": 23}}}}, "DD-RSH-CAM": {"moments_and_shares": "Hirshfeld's and Voronoi's, in our DFT code", "nearest_atoms_of_the_replaced_atom_Å": {"As": [2.45, 2.45, 2.45, 2.45]}, "by_charge": {"+2": {"nearest_atoms_Å": {"As": [2.49, 2.49, 2.5, 2.5]}, "guest_off_its_site_Å": 0.02, "largest_move_of_a_host_atom_Å": 0.09, "the_cell's_moment_μB": 0, "highest_filled_orbital": {"eV": -0.8, "percent_on_the_guest": 1}, "lowest_empty_orbital": {"eV": 1.04, "percent_on_the_guest": 49}}, "+1": {"no_atom_moved_in_this_functional": true, "nearest_atoms_Å": {"As": [2.51, 2.51, 2.51, 2.51]}, "guest_off_its_site_Å": 0.01, "largest_move_of_a_host_atom_Å": 0.08, "the_cell's_moment_μB": 1, "moment_on_the_guest_μB": 0.77, "highest_filled_orbital": {"eV": 0.08, "percent_on_the_guest": 48}, "lowest_empty_orbital": {"eV": 1.26, "percent_on_the_guest": 51}}, "0": {"no_atom_moved_in_this_functional": true, "nearest_atoms_Å": {"As": [2.53, 2.53, 2.53, 2.53]}, "guest_off_its_site_Å": 0.01, "largest_move_of_a_host_atom_Å": 0.09, "the_cell's_moment_μB": 2, "moment_on_the_guest_μB": 1.43, "highest_filled_orbital": {"eV": 0.43, "percent_on_the_guest": 52}, "lowest_empty_orbital": {"eV": 2.11, "percent_on_the_guest": 21}}}}}, "structure": {"host": {"relaxed_in": "r²SCAN", "relaxed_by": "our DFT code", "cell": {"a": 5.671}, "sites": [["Ga", "3c", 0, 0.5, 0.5], ["Al", "1a", 0, 0, 0], ["As", "4e", 0.2498, 0.2498, 0.2498]], "starting_structure": "an ordered model of a disordered alloy, made by putting other elements into a structure from the Materials Project or the Crystallography Open Database and relaxing it with the learned potential PET-OMat"}, "defect_in_r²SCAN": {"supercell_vectors_Å": [[-5.671, -5.671, 5.671], [-5.671, 5.671, 5.671], [-5.671, 0.0, -11.342]], "the_16_nearest_atoms_from_the_guest_by_charge_Å": {"+2": [["As", -1.41, -1.46, 1.42], ["As", 1.41, -1.45, -1.43], ["As", -1.44, 1.41, -1.45], ["As", 1.44, 1.42, 1.44], ["Ga", -0.03, 2.85, 2.87], ["Ga", -2.86, 0.02, 2.86], ["Ga", -2.88, 2.84, 0.03], ["Ga", 2.89, 2.84, -0.04], ["Ga", 0.04, 2.85, -2.88], ["Ga", 2.87, 0.02, -2.87], ["Ga", 2.88, -0.08, 2.86], ["Ga", 0.07, -2.89, 2.86], ["Ga", -2.88, -0.08, -2.88], ["Ga", -2.86, -2.9, -0.06], ["Ga", 2.87, -2.89, 0.05], ["Ga", -0.06, -2.89, -2.88]], "+1": [["As", 1.43, -1.49, -1.44], ["As", -1.43, -1.5, 1.43], ["As", 1.46, 1.47, 1.44], ["As", -1.45, 1.47, -1.45], ["Ga", -2.84, 0.01, 2.84], ["Ga", 2.85, 0.01, -2.86], ["Ga", 2.87, -0.04, 2.85], ["Ga", -2.86, -0.04, -2.87], ["Ga", -0.01, 2.87, 2.87], ["Ga", -2.87, 2.87, 0.01], ["Ga", 0.02, 2.87, -2.88], ["Ga", 0.04, -2.89, 2.86], ["Ga", -2.86, -2.89, -0.04], ["Ga", -0.03, -2.88, -2.87], ["Ga", 2.88, 2.87, -0.03], ["Ga", 2.87, -2.89, 0.02]], "0": [["As", 1.46, 1.46, 1.46], ["As", -1.46, 1.46, -1.47], ["As", 1.46, -1.47, -1.46], ["As", -1.46, -1.47, 1.46], ["Ga", -2.85, 0.0, 2.85], ["Ga", 2.86, 0.0, -2.86], ["Ga", 0.0, 2.86, 2.86], ["Ga", -2.86, 2.86, 0.0], ["Ga", 0.02, -2.86, 2.86], ["Ga", 2.87, 0.0, 2.86], ["Ga", -2.86, 0.0, -2.86], ["Ga", 2.86, 2.86, -0.01], ["Ga", -2.86, -2.86, -0.01], ["Ga", -0.01, -2.86, -2.86], ["Ga", 0.0, 2.86, -2.86], ["Ga", 2.86, -2.86, 0.0]]}}}, "notes": {"on all the methods": ["Charges from +2 to −4 were calculated, in a supercell of 48 atoms whose images lie 9.8 Å apart. There, at one mean-value k-point, away from Γ, VASP relaxed 48 defect structures with PBEsol, and then, with r²SCAN, the best at each charge that the defect held. A relaxation stops, often at its first step in the second functional, once it is predicted to gain under 4 meV more in the first or 8 meV in the second (16 after its first step), and that gain is counted. One that runs out of steps may have up to 50 meV left. The size correction (after Kumagai and Oba) uses a static permittivity of 12.6. Of the structures in PBEsol, 16 began from random distortions, at charges of +2, +1, 0 and −1. Where PBEsol left other forms near the best there, the lowest few were relaxed in r²SCAN too. Last, one in PBEsol began from the best structure of a nearby charge. That stage found no clearly lower state that is counted.", "Only the nearest neighbours are listed, so longer bonds may be left out.", "Every value leaves out spin–orbit coupling, which in r²SCAN narrows the host's gap by 0.10 eV (8%). It is strong in the 5d shell of Ta, so any level or spin that involves that shell is less sure.", "The host was relaxed with its symmetry kept. On a coarser k-mesh that both codes took, VASP's gap with the supercell's PAW files differs from our DFT code's in HSE06 by −0.017 eV (−1.0%), and in DD-RSH-CAM by −0.084 eV (−4.5%). The conduction-band bottom is set by our DFT code's gap, so depths below it from VASP's cells would change by as much against VASP's own.", "DD-RSH-CAM's share of exact exchange comes from the electronic permittivity in r²SCAN, and wasn't made self-consistent. Fitted to the screening in the random-phase approximation on r²SCAN's bands, its inverse range is 1.20 Å⁻¹.", "The search can still miss a lower structure. In 91 settled defects of a random sample, twelve further random starting structures at each charge that they held lowered the least energy at some Fermi level by over 0.1 eV in 11, in r²SCAN's first supercell. The median of those falls was 0.4 eV (17% of the gap), and the largest 1.9 eV. Counting unstable charges too, 27 of 424 states fell by over 0.1 eV. This record's values include no such further random structures.", "To scale any error here, 0.1 eV is 6% of this crystal's gap in HSE06. The tests and other runs of ours that the methods' notes cite mostly used earlier builds of the programs."], "on r²SCAN": ["Aligned by the mean electrostatic potential, HSE06's valence-band top lies 0.18 eV below r²SCAN's, and its conduction-band bottom 0.21 eV above r²SCAN's, whose gap is 1.28 eV with the supercell's settings. Unless it is said below, a deep level stays put while those edges move, so its depth changes by that edge's shift.", "With r²SCAN, VASP also relaxed the states that are stable or nearly so in a larger supercell, of 96 atoms whose images lie 13.9 Å apart, and corrected them likewise. That changed their energies by −0.19 eV at +2, −0.13 eV at +1, −0.15 eV at 0 and −0.12 eV at −1. In that cell they and the perfect crystal were last relaxed with four k-points in place of one, which by itself changed their energies by up to 0.08 eV. The results include those changes, while the structures and the relaxation that follows a capture are the first cell's. Any other charge takes the change of the nearest one that was repeated. Counting from the valence-band top, the first cell alone gave (+2/+1) at 0.25 eV; (+1/0) at 0.68 eV. A still larger cell might move the formation energy by up to as much again, either way.", "No negative state was found to be stable in the gap (though the crossing (0/−1) lies only 0.25 eV inside the conduction band).", "At a charge of +2, it has 4 As at 2.48 Å, where Al had 4 As at 2.45 Å. At a charge of +1, with one unpaired electron and 76% of the atoms' spin on one Ta, it has 4 As at 2.52 Å, where Al had 4 As at 2.45 Å. At a charge of 0, with two unpaired electrons and 76% of the atoms' spin on one Ta, it has 4 As at 2.54 Å, where Al had 4 As at 2.45 Å.", "These energies put the crystal 3 meV per atom above its competing phases of other formulas, which is within the functional's error, so it is taken as level with them, which narrows the chemical potentials' range or fixes them.", "At a charge of +1 the defect can capture an electron from the conduction-band bottom, which frees 1.01 eV. The atoms then move, by 1.2 amu^½ Å in mass-weighted distance, and give 0.09 eV to phonons, so the emission peaks at 0.92 eV. Of that relaxation, 0.03 eV is the correction for the cell's size, mostly for the ions' polarisation beyond it. The motion and its forces are only those within the cell. They relax too little within the cell for the phonons' energy to be told from noise, but by a classical estimate the band is 0.16 eV wide at half its height at 300 K. As it came, that energy is 26 meV, for a Huang–Rhys factor of 3.5, which is only for information. The two states' parabolas cross 2.3 eV up, which is the classical barrier to capture without light. Any error in HSE06's gap passes into these energies. This isn't the light of a transition within Ta's own d or f shells, which wasn't calculated. With so little relaxation the barrier can't be told from noise either. In our tests of an earlier version of this method in GaN, emission peaks were 0.15 to 0.9 eV too low, or 4 to 26% of its gap.", "Where Ta has a partly filled d or f shell, its levels are less sure, since r²SCAN misplaces such a shell.", "With the Fermi level at the valence-band top, the formation energy is 9.60 eV at a charge of −3 and 12.37 eV at −4. By these runs those charges are never stable, and in a larger cell the defect may not keep them.", "The chemical potentials rest on energies at 0 K in r²SCAN, by our DFT code, of the elements, the host and any competing phases, each relaxed within its symmetry and searched for lower magnetic states in small cells. Those phases were picked from lists of known and predicted crystals by earlier calculations and learned potentials' estimates, so one may have been missed. Unmeasured cells that seem to be only the host with a little of the guest weren't counted.", "The formation energy depends only on the difference between the two chemical potentials, and other pairs may give the same."], "on HSE06": ["Our DFT code then relaxed the perfect cell and eight of the defect's structures in HSE06, on the same lattice. The perfect cell's atoms hardly moved. The valence-band top and the gap of 1.67 eV are HSE06's by our DFT code for the crystal's own cell, whose atoms were relaxed likewise, but on a k-mesh and with its symmetry kept. That hardly changed the gap.", "At each structure's end our DFT code searched for a lower electronic state, with the net spin free. The atoms were held in that search, so it can miss a state that is lower only once they have moved. At a charge of −4 it found a state 0.08 eV lower, with a net moment of 2.0 μB, which isn't counted, since a carrier is in a band or a wide orbital there, which gains too much by exchange with itself in so small a cell.", "With r²SCAN, VASP also relaxed the states that are stable or nearly so in a larger supercell, of 96 atoms whose images lie 13.9 Å apart, and corrected them likewise. That changed their energies by −0.19 eV at +2, −0.13 eV at +1, −0.15 eV at 0 and −0.12 eV at −1. In that cell they and the perfect crystal were last relaxed with four k-points in place of one, which by itself changed their energies by up to 0.08 eV. HSE06 wasn't run in that cell, and its energies at those charges are given the same changes. Any other charge takes the change of the nearest one that was repeated.", "As the Fermi level rises through the gap, the defect's charge goes from +2 to +1, then 0. (+2/+1) lies 0.24 eV above the valence-band top and 1.43 eV below the conduction-band bottom. (+1/0) lies 0.68 eV above the valence-band top and 0.99 eV below the conduction-band bottom. No negative state was found to be stable in the gap (though the crossing (0/−1) lies only 0.27 eV inside the conduction band).", "Counting from the valence-band top, the study from r²SCAN's energies, in the same gap, has (+2/+1) at 0.31 eV; (+1/0) at 0.67 eV.", "At a charge of +2, it has 4 As at 2.49 Å, where Al had 4 As at 2.45 Å. At a charge of +1, with one unpaired electron and 75% of the atoms' spin on one Ta, it has 4 As at 2.50 Å, where Al had 4 As at 2.45 Å. At a charge of 0, with two unpaired electrons and 70% of the atoms' spin on one Ta, it has 4 As at 2.52 Å, where Al had 4 As at 2.45 Å.", "The defect's own relaxation in HSE06 gained 0.00 eV at +2, 0.00 eV at +1, 0.00 eV at 0, 0.00 eV at −1, 0.00 eV at −2, 0.01 eV at −3 and 0.01 eV at −4.", "At a charge of +1 the defect can capture an electron from the conduction-band bottom, which frees 0.99 eV. The atoms then move, by 1.3 amu^½ Å in mass-weighted distance, and give 0.10 eV to phonons, so the emission peaks at 0.89 eV. Of that relaxation, 0.03 eV is the correction for the cell's size, mostly for the ions' polarisation beyond it. The motion and its forces are only those within the cell. They relax too little within the cell for the phonons' energy to be told from noise, but by a classical estimate the band is 0.17 eV wide at half its height at 300 K. As it came, that energy is 27 meV, for a Huang–Rhys factor of 3.7, which is only for information. The two states' parabolas cross 2.0 eV up, which is the classical barrier to capture without light. Any error in HSE06's gap passes into these energies. This isn't the light of a transition within Ta's own d or f shells, which wasn't calculated. With so little relaxation the barrier can't be told from noise either. This hybrid's light, as it's calculated here, wasn't checked against measurement.", "Where Ta has a partly filled d or f shell, its levels are less sure, since its starting structures and spins come from semilocal functionals, and a hybrid too can misplace such a shell. That near the valence-band top, and at so high a charge, (+2/+1) may not lie in the gap at all, given the error of the correction for the cell's size."], "on DD-RSH-CAM": ["Our DFT code then relaxed the perfect cell and eight of the defect's structures in DD-RSH-CAM, on the same lattice. The perfect cell's atoms moved by up to 0.01 Å, which gained 0.01 eV, and the defect's structures were given the same moves beforehand. The valence-band top and the gap of 1.89 eV are DD-RSH-CAM's by our DFT code for the crystal's own cell, whose atoms were relaxed likewise, but on a k-mesh and with its symmetry kept. That widened the gap by 0.01 eV. DD-RSH-CAM's share of exact exchange falls from 100% at short range to 9% at long range, which is the inverse of the crystal's electronic permittivity, and is half way between at 0.4 Å.", "At each structure's end our DFT code searched for a lower electronic state, with the net spin free. The atoms were held in that search, so it can miss a state that is lower only once they have moved. At a charge of −4 it found a state 0.13 eV lower, with a net moment of 2.0 μB, which isn't counted, since a carrier is in a band or a wide orbital there, which gains too much by exchange with itself in so small a cell.", "With r²SCAN, VASP also relaxed the states that are stable or nearly so in a larger supercell, of 96 atoms whose images lie 13.9 Å apart, and corrected them likewise. That changed their energies by −0.19 eV at +2, −0.13 eV at +1, −0.15 eV at 0 and −0.12 eV at −1. In that cell they and the perfect crystal were last relaxed with four k-points in place of one, which by itself changed their energies by up to 0.08 eV. DD-RSH-CAM wasn't run in that cell, and its energies at those charges are given the same changes. Any other charge takes the change of the nearest one that was repeated.", "As the Fermi level rises through the gap, the defect's charge goes from +2 to +1, then 0. (+2/+1) lies 0.27 eV above the valence-band top and 1.62 eV below the conduction-band bottom. (+1/0) lies 0.69 eV above the valence-band top and 1.20 eV below the conduction-band bottom. No negative state was found to be stable in the gap (though the crossing (0/−1) lies only 0.08 eV inside the conduction band).", "Counting from the valence-band top, the study from r²SCAN's energies, in HSE06's gap of 1.7 eV, has (+2/+1) at 0.31 eV; (+1/0) at 0.67 eV. That puts (+2/+1) 1.37 eV and (+1/0) 1.01 eV below HSE06's conduction-band bottom.", "At a charge of +2, it has 4 As at 2.49 Å, where Al had 4 As at 2.45 Å. At a charge of +1, with one unpaired electron and 76% of the atoms' spin on one Ta, it has 4 As at 2.51 Å, where Al had 4 As at 2.45 Å. At a charge of 0, with two unpaired electrons and 71% of the atoms' spin on one Ta, it has 4 As at 2.53 Å, where Al had 4 As at 2.45 Å.", "The defect's own relaxation in DD-RSH-CAM gained 0.01 eV at +2, 0.00 eV at +1, 0.00 eV at 0, 0.00 eV at −1, 0.01 eV at −2, 0.02 eV at −3 and 0.02 eV at −4.", "At a charge of +1 the defect can capture an electron from the conduction-band bottom, which frees 1.20 eV. The atoms then move, by 1.2 amu^½ Å in mass-weighted distance, and give 0.10 eV to phonons, so the emission peaks at 1.10 eV. Of that relaxation, 0.03 eV is the correction for the cell's size, mostly for the ions' polarisation beyond it. The motion and its forces are only those within the cell. They relax too little within the cell for the phonons' energy to be told from noise, but by a classical estimate the band is 0.17 eV wide at half its height at 300 K. As it came, that energy is 27 meV, for a Huang–Rhys factor of 3.8, which is only for information. The two states' parabolas cross 3.0 eV up, which is the classical barrier to capture without light. Any error in DD-RSH-CAM's gap passes into these energies. This isn't the light of a transition within Ta's own d or f shells, which wasn't calculated. With so little relaxation the barrier can't be told from noise either. This hybrid's light, as it's calculated here, wasn't checked against measurement.", "Where Ta has a partly filled d or f shell, its levels are less sure, since its starting structures and spins come from semilocal functionals, and a hybrid too can misplace such a shell. That near the valence-band top, and at so high a charge, (+2/+1) may not lie in the gap at all, given the error of the correction for the cell's size."]}, "run_times": ["HSE06 single point, with a search for lower states, in our DFT code, 2 runs (48 atoms): 113 to 165 s each on 8 vCPUs (AMD EPYC).", "HSE06 relaxation, with a search for lower states, in our DFT code, 9 runs (48 atoms): 70 to 991 s each on 8 vCPUs (AMD EPYC, Intel Xeon).", "HSE06 band edges of the host in our DFT code (8 atoms): 5 s on 16 vCPUs (AMD EPYC).", "HSE06 relaxation of the host's own cell in our DFT code (8 atoms): 14 s on 8 vCPUs (AMD EPYC).", "HSE06 band edges of the host in our DFT code (8 atoms): 12 s on 8 vCPUs (AMD EPYC).", "DD-RSH-CAM single point, with a search for lower states, in our DFT code, 2 runs (48 atoms): 141 to 197 s each on 8 vCPUs (AMD EPYC).", "DD-RSH-CAM relaxation, with a search for lower states, in our DFT code, 9 runs (48 atoms): 105 to 3,444 s each on 8 vCPUs (AMD EPYC, Intel Xeon).", "DD-RSH-CAM band edges of the host in our DFT code (8 atoms): 8 s on 16 vCPUs (AMD EPYC).", "DD-RSH-CAM relaxation of the host's own cell in our DFT code (8 atoms): 29 s on 8 vCPUs (Intel Xeon).", "DD-RSH-CAM band edges of the host in our DFT code (8 atoms): 76 s on 8 vCPUs (Intel Xeon).", "HSE06 single point of a reference in our DFT code, 2 runs (1 atoms): 11 to 13 s each on 8 vCPUs (AMD EPYC).", "r²SCAN single point, with a search for lower states, in our DFT code, 4 runs (48 atoms): 27 to 79 s each on 8 vCPUs (AMD EPYC, Intel Xeon).", "r²SCAN single point of a reference in our DFT code, 2 runs (1 atoms): 2 to 4 s each on 8 vCPUs (AMD EPYC).", "G₀W₀ of the host in our DFT code (8 atoms): 9 s on 16 vCPUs (AMD EPYC).", "G₀W₀ of a doped supercell in our DFT code (48 atoms): 50 s on 16 vCPUs (AMD EPYC)."]}